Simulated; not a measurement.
{"formula": "CrSbO4", "space_group": "I-4m2", "property": "altermagnetism and spin splitting", "method": {"name": "r²SCAN+U (U = 1 eV on Cr)", "program": "dft", "known_error": "Its classing of a given order agreed with a second analysis for all 137 antiferromagnets in our tests, so it is as sure as the calculated order and structure."}, "notes": ["These values belong to the calculated collinear order, which may well not be the real one, and another order would have others.", "The values leave out spin–orbit coupling.", "The remaining notes are on the crystal's structure and ground state.", "In our tests on oxides, the gap in r²SCAN with a U missed measured ones by 0.5 eV on average, and was about as often too wide as too narrow.", "r²SCAN+U can choose the wrong magnetic order, or give one to a crystal that really has none."], "structure": {"cell": {"a": 3.913, "c": 9.465}, "sites": [["Cr", "2a", 0, 0, 0], ["Sb", "2c", 0, 0.5, 0.25], ["O", "4e", 0, 0, 0.2099], ["O", "4f", 0, 0.5, 0.0434]], "relaxed_in": "r²SCAN+U (U = 1 eV on Cr)", "starting_structure": "a calculated one from the Materials Project"}, "values": {"is_altermagnet": false, "largest_spin_moment_within_a_sphere_μB": 2.45}, "ground_state": {"method": "r²SCAN+U", "program": "dft", "energy_above_hull_meV_per_atom": 104, "magnetic_order": "antiferromagnetic"}, "notes_on_the_results": {"notes": ["In the calculated order, spins are parallel out to 3.91 Å, and opposed in all of the Cr–Cr pairs at 5.48 Å and in none at 5.53 Å. The real crystal's pattern can be another.", "It isn't an altermagnet, since a translation takes one spin's atoms to the other's, which makes the two spins' bands the same at every k-point. None of the orders that were searched is one.", "The remaining notes are on the crystal's structure and ground state.", "The crystal lies 104 meV per atom above another structure of this formula, one built by analogy with a form of VSbO₄, in space group I4_1md."]}}